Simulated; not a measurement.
{"formula": "Ba3Mg", "space_group": "Cmcm", "property": "Bader charges", "method": {"name": "r²SCAN, with Bader's analysis of the density", "program": "our DFT code", "known_error": "In our tests on over 100 crystals, our DFT code's and VASP's mean charges of an element differed by 0.01 e in the median, and by about 0.3 e at most, in perchlorates, where our DFT code's match a calculation with all the electrons."}, "notes": ["Sites are numbered by element in the order of the structure's list, and are given only where an element's atoms differ by 0.05 e or more.", "A Bader charge is not an oxidation state: in a salt it's usually smaller, and in an alloy it also counts how the atoms share the space.", "Our own script averages the atoms' charges, and gives any maximum of the density on a bond between two like atoms of a non-metal or metalloid to those atoms.", "Electrons between the atoms, as in an electride, count as an atom's unless the density has a maximum there."], "caution": "The crystal's structure or ground state is in some doubt; see the notes after the results.", "values": {"mean_charges_e": {"Ba": 0.53, "Mg": -1.54}, "charges_of_unlike_sites_e": {"Ba1": 0.29, "Ba2": 0.65}, "mean_basin_volumes_Å3": {"Ba": 47.5, "Mg": 67.5}, "electrons_outside_the_atoms_per_formula_unit": 0.04}, "structure": {"cell": {"a": 10.912, "b": 12.448, "c": 6.206}, "sites": [["Ba", "4c", 0, 0.1, 0.25], ["Ba", "8g", 0.1975, 0.3815, 0.25], ["Mg", "4c", 0, 0.7011, 0.25]], "relaxed_in": "r²SCAN", "starting_structure": "a calculated one from the Alexandria database"}, "ground_state": {"method": "r²SCAN", "program": "our DFT code", "energy_above_hull_meV_per_atom": 56, "magnetic_order": "ferrimagnetic", "kind_of_order_is_decided_in_this_method": false}, "notes_on_the_results": {"notes": ["The density has maxima away from the nuclei, whose 0.04 electrons per formula unit belong to no atom.", "The remaining notes are on the crystal's structure and ground state.", "Started from a learned potential's guess instead, DFT relaxes the crystal into another form, with space group P6_3/mmc and 51.34 Å³ per atom, which is 12 meV per atom lower.", "Another structure of this formula, one from Alexandria in space group P4/mmm, lies 45 meV per atom below the crystal.", "DFT often gives a metal weak moments that the real one lacks, so this one's may not be real."]}, "run_times": {"this_property": ["Our DFT code, r²SCAN single point with Bader charges (8 atoms, 200 k-points, spin-polarised): 86 s on 16 vCPUs (Intel Xeon)."]}}